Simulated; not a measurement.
{"material": "Pd(001) on Pb-ended PbTiO₃(100) (tetragonal perovskite structure)", "family": "metal films on oxides and halides", "design": {"metal": "Pd(001)", "substrate": "PbTiO3(100):Pb"}, "interface": "Pd(001) on Pb-ended PbTiO₃(100) (tetragonal perovskite structure)", "metal_structure": "fcc", "model": "A clean film on a clean face, at 0 K. It is strained to a common cell with at least six of its atoms to a layer, and never to a smaller one or a multiple of that, even where the two lattices match, so it usually meets the face at many different sites. The work of adhesion is the work to part them, or twice the metal's surface energy if that is less. The contact angle follows from it by the Young–Dupré equation.", "method": "r²SCAN+rVV10 with PAW at 450 eV, in the DFT code. The learned potential PET-MAD searched for the face's reconstruction and the film's placing, and DFT relaxed the lowest that it found, with the ceramic's lower half held and the film's outer layers rigid. There is no dipole correction. Each material's crystal and surface energy, and an insulator's band edges, were calculated once beforehand, and aren't among this design's timed runs.", "check_against_measurements": {"summary": "The work of adhesion was compared with published wetting, mostly read at second hand (Harding 1970, Ogino 1973, Li 1992, Gladkikh 2015, and others). Nearly all is of liquid drops, whose works were divided by 0.78, the median ratio of the liquids' measured tensions to the calculated surface energies. On 46 pairs, changes were 0.73 J/m² off, against 0.84 for predicting none, but changes of substrate alone were no better than predicting none, and Fe, Co and Ni on silica came out about 1 J/m² too low. So the least change is supported only for a change of metal. A single contact angle, fitted to all pairs, does better, at 0.60. Pairs that reacted in the laboratory were left out, though some are allowed here, such as Ti on MgO. The angle was not scored, and the height and the barrier are unchecked. Three pairs that were found later, on Y₂O₃ and BaTiO₃, were missed by 0.4 to 0.6 J/m², and leave those figures nearly as they are. Only 16 of the listed crystals were compared, so the rest are unchecked, as are films of Sb, Bi and compounds.", "properties": {"work of adhesion": {"bar": "missed, with an error in a change of 0.73 J/m² where at most 0.45 was allowed, and 73% of signs right where 80% were needed", "least_change_taken_as_resolved": "0.8 J/m²"}}, "failed": {"a work of adhesion's change between two substrates": "an error in a change of 0.68 J/m², against a bar of 0.45 and 0.60 for predicting no change"}}, "warnings": ["This face's ending names its highest atoms, or an ionic crystal's highest cation, which needn't make up its whole outer plane.", "There is no Hubbard U, and no spin unless the metal is a magnet, so electrons that pass to the oxide's cations are poorly described.", "There is no spin–orbit coupling, which weakens the bonds of metallic bismuth, and lowers the conduction edge of a compound of lead or bismuth."], "work_of_adhesion_J_per_m2": 1.24, "work_to_part_J_per_m2": 1.24, "work_to_part_before_sides_relax_J_per_m2": 1.45, "work_to_part_by_PET_MAD_J_per_m2": 0.77, "given_back_as_sides_relax_J_per_m2": {"film": 0.13, "ceramic": 0.08}, "contact_angle_degrees": 114, "metal_surface_energy_J_per_m2": 2.1, "ceramic_surface_energy_mean_of_both_faces_J_per_m2": 1.07, "first_layer_above_highest_ceramic_atom_angstrom": 2.29, "first_layer_to_nearest_ceramic_atom": {"Pd–Ti": {"least_angstrom": 4.05, "mean_angstrom": 4.5, "film_atoms": 9, "film_atoms_near_the_least": 4, "near_means_within_angstrom": 0.35}, "Pd–O": {"least_angstrom": 2.23, "mean_angstrom": 2.84, "film_atoms": 9, "film_atoms_near_the_least": 4, "near_means_within_angstrom": 0.35}, "Pd–Pb": {"least_angstrom": 2.63, "mean_angstrom": 2.88, "film_atoms": 9, "film_atoms_near_the_least": 7, "near_means_within_angstrom": 0.35}}, "in_the_top_angstrom_of_a_cell_of_the_bare_face": "1 Pb and 1 O", "area_angstrom2": 65.3, "film_principal_strains": [0.0211, -0.0614], "angle_as_laid_between_film_shortest_in_plane_bond_and_face_shortest_repeat_degrees": 0.0, "k_mesh": [3, 3, 1], "electron_barrier_with_HSE06_edges_eV": 1.67, "ceramic_HSE06_gap_on_its_mesh_eV": 2.93, "barrier_range_over_the_middle_atoms_eV": 0.16, "barrier_definition": "The bulk's HSE06 conduction edge, lined up on the electrostatic potential at the slab's middle atoms, less the slab's r²SCAN+rVV10 Fermi level. The range is the span of those atoms' line-ups. That span is between single sites of a thin, relaxed slab, and isn't the mean's error. In 173 test designs the innermost atoms alone moved the mean by at most about 0.25 eV.", "bulk_HSE06_and_r2SCAN_edges_seconds_on_16_CPUs": 9, "crystals": ["PbTiO₃ is indexed in P4mm, with a = 3.874 Å, c = 4.215 Å, as DFT relaxed it. It started from the Crystallography Open Database's entry 2107521, which PET-MAD relaxed first."], "structure_relaxed_by_PET_MAD": {"cell_angstrom": [[7.749, 0.0, 0.0], [0.0, 8.43, 0.0], [0.0, 0.0, 29.137]], "elements": ["Ti", "Ti", "Ti", "Ti", "O", "O", "O", "O", "O", "O", "O", "O", "Pb", "Pb", "Pb", "Pb", "O", "O", "O", "O", "Ti", "Ti", "Ti", "Ti", "O", "O", "O", "O", "O", "O", "O", "O", "Pb", "Pb", "Pb", "Pb", "O", "O", "O", "O", "Ti", "Ti", "Ti", "Ti", "O", "O", "O", "O", "O", "O", "O", "O", "Pb", "Pb", "Pb", "Pb", "O", "O", "O", "O", "Pd", "Pd", "Pd", "Pd", "Pd", "Pd", "Pd", "Pd", "Pd", "Pd", "Pd", "Pd", "Pd", "Pd", "Pd", "Pd", "Pd", "Pd", "Pd", "Pd", "Pd", "Pd", "Pd", "Pd", "Pd", "Pd", "Pd", "Pd", "Pd", "Pd", "Pd", "Pd", "Pd", "Pd", "Pd", "Pd"], "positions_angstrom": [[1.937, 1.942, 5.698], [1.937, 6.157, 5.698], [5.811, 1.942, 5.698], [5.811, 6.157, 5.698], [1.937, 3.693, 5.649], [1.937, 7.908, 5.649], [5.811, 3.693, 5.649], [5.811, 7.908, 5.649], [7.748, 1.622, 5.5], [7.748, 5.837, 5.5], [3.874, 1.622, 5.5], [3.874, 5.837, 5.5], [0.0, 8.373, 7.38], [0.0, 4.158, 7.38], [3.874, 8.373, 7.38], [3.874, 4.158, 7.38], [1.937, 1.634, 7.504], [1.937, 5.849, 7.504], [5.811, 1.634, 7.504], [5.811, 5.849, 7.504], [1.937, 1.966, 9.474], [1.937, 6.181, 9.474], [5.812, 1.966, 9.474], [5.812, 6.181, 9.474], [1.937, 3.73, 9.474], [1.937, 7.945, 9.474], [5.812, 3.73, 9.474], [5.812, 7.945, 9.474], [0.0, 1.606, 9.474], [0.0, 5.821, 9.474], [3.874, 1.606, 9.474], [3.874, 5.821, 9.474], [0.003, 0.054, 11.408], [0.001, 4.235, 11.383], [3.875, 0.062, 11.39], [3.876, 4.238, 11.383], [1.928, 1.638, 11.389], [1.926, 5.804, 11.379], [5.819, 1.64, 11.389], [5.821, 5.802, 11.38], [1.94, 1.973, 13.424], [1.951, 6.208, 13.37], [5.816, 1.972, 13.421], [5.806, 6.209, 13.372], [1.9, 3.758, 13.438], [1.956, 7.978, 13.306], [5.851, 3.757, 13.442], [5.796, 7.979, 13.303], [0.001, 1.598, 13.356], [0.002, 5.857, 13.356], [3.876, 1.667, 13.318], [3.876, 5.826, 13.291], [7.757, 0.05, 15.303], [7.754, 4.377, 15.226], [3.883, -0.074, 15.186], [3.88, 4.267, 15.251], [1.944, 1.558, 15.284], [1.99, 5.916, 15.273], [5.802, 1.551, 15.283], [5.757, 5.924, 15.273], [10.328, 3.973, 17.764], [10.299, 1.273, 17.386], [10.303, 6.686, 17.309], [7.759, 4.02, 17.874], [7.751, 1.261, 17.796], [7.758, 6.83, 17.729], [12.939, 4.011, 17.763], [12.953, 1.331, 17.384], [12.959, 6.729, 17.314], [11.626, 5.464, 19.645], [11.631, 2.458, 19.623], [11.624, -0.276, 19.3], [9.064, 5.466, 19.711], [9.067, 2.585, 19.742], [9.083, -0.202, 19.659], [6.444, 5.472, 19.711], [6.441, 2.593, 19.741], [6.418, -0.198, 19.656], [10.334, 4.01, 21.691], [10.334, 1.2, 21.691], [10.334, 6.82, 21.691], [7.752, 4.01, 21.691], [7.752, 1.2, 21.691], [7.752, 6.82, 21.691], [12.917, 4.01, 21.691], [12.917, 1.2, 21.691], [12.917, 6.82, 21.691], [11.626, 5.415, 23.637], [11.626, 2.605, 23.637], [11.626, -0.205, 23.637], [9.043, 5.415, 23.637], [9.043, 2.605, 23.637], [9.043, -0.205, 23.637], [6.46, 5.415, 23.637], [6.46, 2.605, 23.637], [6.46, -0.205, 23.637]]}, "structure_relaxed_by_DFT": {"cell_angstrom": [[7.749, 0.0, 0.0], [0.0, 8.43, 0.0], [0.0, 0.0, 29.137]], "elements": ["Ti", "Ti", "Ti", "Ti", "O", "O", "O", "O", "O", "O", "O", "O", "Pb", "Pb", "Pb", "Pb", "O", "O", "O", "O", "Ti", "Ti", "Ti", "Ti", "O", "O", "O", "O", "O", "O", "O", "O", "Pb", "Pb", "Pb", "Pb", "O", "O", "O", "O", "Ti", "Ti", "Ti", "Ti", "O", "O", "O", "O", "O", "O", "O", "O", "Pb", "Pb", "Pb", "Pb", "O", "O", "O", "O", "Pd", "Pd", "Pd", "Pd", "Pd", "Pd", "Pd", "Pd", "Pd", "Pd", "Pd", "Pd", "Pd", "Pd", "Pd", "Pd", "Pd", "Pd", "Pd", "Pd", "Pd", "Pd", "Pd", "Pd", "Pd", "Pd", "Pd", "Pd", "Pd", "Pd", "Pd", "Pd", "Pd", "Pd", "Pd", "Pd"], "positions_angstrom": [[1.937, 1.942, 5.698], [1.937, 6.157, 5.698], [5.811, 1.942, 5.698], [5.811, 6.157, 5.698], [1.937, 3.693, 5.649], [1.937, 7.908, 5.649], [5.811, 3.693, 5.649], [5.811, 7.908, 5.649], [7.748, 1.622, 5.5], [7.748, 5.837, 5.5], [3.874, 1.622, 5.5], [3.874, 5.837, 5.5], [0.0, 8.373, 7.38], [0.0, 4.158, 7.38], [3.874, 8.373, 7.38], [3.874, 4.158, 7.38], [1.937, 1.634, 7.504], [1.937, 5.849, 7.504], [5.811, 1.634, 7.504], [5.811, 5.849, 7.504], [1.937, 1.966, 9.474], [1.937, 6.181, 9.474], [5.812, 1.966, 9.474], [5.812, 6.181, 9.474], [1.937, 3.73, 9.474], [1.937, 7.945, 9.474], [5.812, 3.73, 9.474], [5.812, 7.945, 9.474], [0.0, 1.606, 9.474], [0.0, 5.821, 9.474], [3.874, 1.606, 9.474], [3.874, 5.821, 9.474], [0.0, 0.048, 11.365], [-0.0, 4.222, 11.347], [3.874, 0.055, 11.357], [3.874, 4.223, 11.337], [1.934, 1.641, 11.392], [1.929, 5.796, 11.38], [5.814, 1.641, 11.392], [5.82, 5.796, 11.38], [1.935, 1.963, 13.399], [1.952, 6.206, 13.334], [5.814, 1.963, 13.399], [5.797, 6.206, 13.334], [1.885, 3.753, 13.442], [1.967, 7.976, 13.291], [5.864, 3.753, 13.442], [5.782, 7.976, 13.291], [0.0, 1.59, 13.327], [0.0, 5.862, 13.337], [3.875, 1.669, 13.329], [3.874, 5.815, 13.276], [7.749, 0.045, 15.218], [7.75, 4.415, 15.164], [3.874, -0.055, 15.15], [3.875, 4.298, 15.181], [1.926, 1.513, 15.25], [1.995, 5.91, 15.233], [5.823, 1.514, 15.25], [5.754, 5.91, 15.233], [10.328, 3.978, 17.678], [10.302, 1.29, 17.382], [10.305, 6.71, 17.306], [7.75, 3.932, 17.752], [7.75, 1.172, 17.733], [7.748, 6.781, 17.62], [12.921, 3.976, 17.678], [12.948, 1.287, 17.38], [12.94, 6.708, 17.306], [11.625, 5.456, 19.565], [11.624, 2.469, 19.56], [11.624, -0.271, 19.296], [9.054, 5.417, 19.604], [9.062, 2.551, 19.645], [9.077, -0.257, 19.575], [6.446, 5.417, 19.605], [6.438, 2.55, 19.645], [6.423, -0.257, 19.576], [10.333, 3.973, 21.577], [10.333, 1.163, 21.577], [10.333, 6.783, 21.577], [7.75, 3.973, 21.577], [7.75, 1.163, 21.577], [7.75, 6.783, 21.577], [12.916, 3.973, 21.577], [12.916, 1.163, 21.577], [12.916, 6.783, 21.577], [11.624, 5.378, 23.523], [11.624, 2.568, 23.523], [11.624, -0.242, 23.523], [9.041, 5.378, 23.523], [9.041, 2.568, 23.523], [9.041, -0.242, 23.523], [6.458, 5.378, 23.523], [6.458, 2.568, 23.523], [6.458, -0.242, 23.523]]}, "run_times": ["search of a film's placings with PET-MAD (96 atoms): 88 s on 16 vCPUs (AMD EPYC).", "r²SCAN+rVV10 relaxation of a slab, 5 runs (36 to 96 atoms): 48 to 388 s each on 16 vCPUs (AMD EPYC, Intel Xeon).", "r²SCAN+rVV10 levels of a slab (96 atoms): 79 s on 16 vCPUs (AMD EPYC)."]}